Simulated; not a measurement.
{"material": "amorphous SiO₂/largely crystalline HfO₂ with an oxide layer of 50% Ca and 50% Sr", "family": "dipole layers between amorphous silica and largely crystalline hafnia", "design": {"dopant": "Sr", "codopant": "Ca", "share": 50}, "added_cations_1e14_per_cm2": {"Ca": 3.63, "Sr": 3.63}, "method": "Learned potentials made this structure. NEP89 quenched the two films, and PET-MAD relaxed them, and then, with every mass set to 25 u, melted the middle of the stack at 5000 K, held it at 3200 K for 4.5 ps, cooled it to 1400 K in 9 ps and then to 100 K, and relaxed it. r²SCAN at 500 eV (PAW, Γ point, dipole correction) then relaxed it for up to 12 steps, towards 0.12 eV/Å. Atoms tagged 0 stayed where the potentials put them, and those tagged 2 moved as one body. The undoped stacks' and crystalline oxides' values were calculated beforehand in the DFT code, with the same PAW files. A threshold shift is the vacuum step of a blank, which is the same stack with a layer of HfO₂, less this stack's.", "check_against_measurements": "This method missed its check: for six elements, differences between mean shifts were 0.32 V off, where 0.25 was allowed and predicting no change gives 0.44. That supports a large change's direction, and not its size. The other quantities are unchecked. No measured shift was compared for Ca. Measured with Sr alone, in other stacks: the most negative of five caps of unknown dose (Kirsch et al., Applied Physics Letters, 2008), whose shifts were 0.25 to 0.6 V in size (Sivasubramani et al., VLSI Symposium 2007).", "limits": "There is no silicon channel, gate metal or fixed charge, and the layer was put at the interface by hand. The potentials have no explicit long-range electrostatics. PET-MAD's energies favour large dipoles more than r²SCAN's do, so it probably exaggerates differences between layers. The slab's free faces can set its gap. The melt's height is fixed by an assumed volume for each oxide, which the added thickness mostly repeats.", "note": "This is one small glass. Its step scatters from glass to glass by 0.6 to 1.2 V, depending on the layer, so only the mean of many is a prediction. A state's shares are as the DFT code divides it among the atoms, and another division would give other shares.", "zero_of_the_shifts": "The blank only adds HfO₂ to HfO₂, which should shift nothing, yet its vacuum step lies 0.26 ± 0.05 V from that of the stack with no layer, for an unknown cause. So the zero of these shifts is unsure by about that much, and those from the blank were mostly more negative than the measured ones.", "threshold_shift_of_all_cells_V": {"mean": -1.178, "standard_error": 0.075, "cells": 127, "mean_from_the_stack_with_no_layer": -0.917}, "r2SCAN": {"vacuum_step_hafnia_less_silica_eV": 0.757, "slab_gap_eV": 3.173, "highest_filled_state_shares": {"O": 0.94, "Si": 0.01, "Hf": 0.03, "Ca": 0.0, "Sr": 0.03}, "lowest_empty_state_shares": {"O": 0.66, "Si": 0.22, "Hf": 0.0, "Ca": 0.11, "Sr": 0.01}, "threshold_shift_V": -1.86, "largest_force_left_eV_per_angstrom": 0.636, "dopants": {"Ca": {"effective_coordination_number": 4.37, "oxygen_bond_angstrom": 2.325, "share_of_its_oxygens_on_Si": 0.53, "share_of_its_oxygens_on_Hf": 0.63}, "Sr": {"effective_coordination_number": 5.5, "oxygen_bond_angstrom": 2.554, "share_of_its_oxygens_on_Si": 0.63, "share_of_its_oxygens_on_Hf": 0.42}}, "Si_O_Si_bridges": 41, "oxygens_on_one_Si": 14, "O_O_bonds": 0}, "structure_from_the_learned_potentials": {"cell_angstrom": [10.5, 10.5, 29.0], "elements": "O Si O Si O O Si Si O Si O Si O O O O Si O O O O Si Si O O O Si O O O O O Si O O O O Si O O O O Si O O Si Si Si O O O Si O O Si O O O O O O Si Si O O O O O Si Si Si Si O O O O O Hf O Hf O Hf O O O O Hf O O O Hf O O O Hf Hf O O O O O Hf O O O Hf O O O O O Hf Hf Hf Hf Hf Hf O O Hf O O O O Hf Hf O Hf O O Hf O Hf O O O O Hf Hf Hf O O O O O Ca O Ca O Ca O Sr Sr Sr O Sr O O O Ca", "tags": "1100011110000011101010000110011010101000100101000000110010011111111111001212111211112212122112111112212212221221121221222122121222221111221212111111111111111111", "positions_angstrom": [[1.767, 0.316, 15.132], [5.332, 4.284, 13.356], [5.775, 4.204, 5.66], [0.482, 7.724, 6.303], [7.397, 4.171, 7.67], [2.7, 3.838, 10.131], [6.122, 2.52, 11.13], [0.683, 6.733, 11.311], [3.904, 4.526, 12.541], [7.151, 4.893, 6.223], [1.87, 5.605, 8.538], [2.647, 4.184, 8.549], [4.549, 8.046, 6.561], [10.038, 4.964, 7.534], [7.015, 2.643, 9.76], [5.987, 6.107, 11.291], [5.815, 7.018, 10.052], [0.224, 9.252, 5.759], [7.338, 7.769, 9.926], [6.677, 8.81, 7.674], [1.828, 2.957, 12.468], [1.114, 0.074, 6.211], [10.056, 5.0, 5.903], [2.691, 8.866, 8.464], [0.391, 0.531, 7.579], [1.631, 5.54, 11.892], [2.55, 4.228, 11.72], [0.072, 7.45, 7.879], [1.223, 1.496, 5.43], [10.308, 6.014, 10.08], [0.431, 0.77, 12.499], [8.544, 4.627, 5.399], [2.975, 8.707, 10.105], [0.797, 4.043, 5.423], [0.132, 2.679, 14.566], [3.434, 2.932, 5.714], [6.764, 10.245, 9.909], [5.918, 7.465, 7.192], [4.088, 4.281, 7.813], [10.306, 6.548, 5.421], [6.112, 8.759, 16.491], [8.363, 1.619, 7.764], [0.286, 5.98, 8.559], [9.596, 2.655, 12.022], [2.669, 10.062, 6.265], [7.037, 10.243, 11.598], [9.507, 0.617, 8.387], [7.537, 9.067, 9.019], [5.611, 6.534, 8.484], [2.092, 7.518, 6.251], [8.942, 9.605, 8.492], [4.738, 3.371, 6.617], [6.385, 3.714, 12.17], [9.932, 1.181, 9.842], [7.131, 2.637, 8.154], [1.788, 3.089, 7.676], [8.688, 10.378, 11.731], [5.706, 2.26, 7.387], [6.842, 6.506, 6.255], [4.429, 7.934, 10.308], [3.195, 10.206, 10.586], [9.714, 1.114, 11.426], [2.254, 9.288, 14.618], [2.983, 9.362, 13.211], [6.374, 9.116, 12.424], [1.717, 7.868, 10.715], [6.563, 1.226, 12.029], [4.614, 3.662, 17.282], [1.458, 0.742, 16.74], [0.414, 2.38, 13.075], [1.808, 2.898, 6.039], [3.081, 8.616, 6.899], [3.422, 8.757, 15.649], [2.01, 8.949, 23.597], [9.165, 0.081, 19.994], [5.51, 8.947, 23.593], [3.586, 6.381, 18.254], [0.097, 6.187, 19.322], [10.403, 7.329, 17.718], [3.761, 2.55, 23.159], [5.615, 0.605, 15.319], [3.593, 0.861, 19.344], [7.78, 9.7, 18.168], [1.063, 8.249, 14.815], [3.763, 4.019, 21.768], [7.263, 4.018, 21.777], [5.968, 2.602, 16.235], [2.019, 6.506, 23.542], [9.348, 7.892, 19.952], [0.26, 4.022, 21.781], [7.26, 2.545, 23.164], [9.032, 5.087, 20.027], [10.024, 4.529, 17.751], [9.01, 6.505, 23.549], [3.71, 7.722, 19.68], [0.213, 9.304, 19.285], [5.88, 1.139, 17.757], [2.871, 2.69, 19.306], [1.785, 5.056, 19.826], [2.014, 3.698, 23.589], [7.264, 1.293, 21.578], [7.422, 8.045, 19.427], [3.769, 6.547, 21.583], [0.253, 1.296, 21.583], [5.596, 7.986, 20.078], [5.513, 5.136, 22.065], [0.258, 9.268, 21.784], [7.263, 6.546, 21.587], [5.117, 3.059, 14.385], [3.759, 9.267, 21.777], [9.008, 3.696, 23.597], [7.472, 10.247, 16.15], [7.433, 4.528, 18.874], [3.762, 7.798, 23.17], [4.613, 9.95, 16.697], [0.26, 7.801, 23.177], [9.01, 5.137, 22.073], [1.613, 7.864, 19.612], [5.512, 1.253, 23.529], [7.261, 7.798, 23.173], [3.759, 1.292, 21.578], [3.018, 0.915, 17.27], [7.263, 9.265, 21.779], [5.512, 6.503, 23.543], [9.394, 3.395, 16.148], [0.259, 2.549, 23.167], [1.872, 0.03, 19.965], [5.512, 10.381, 22.06], [0.263, 6.548, 21.592], [9.008, 8.949, 23.601], [2.009, 10.385, 22.066], [5.508, 3.695, 23.59], [3.796, 4.423, 18.867], [5.571, 4.686, 19.815], [5.484, 0.312, 20.051], [7.426, 6.499, 18.288], [2.009, 1.257, 23.534], [9.009, 10.385, 22.067], [7.325, 0.904, 19.376], [2.014, 5.138, 22.067], [8.126, 2.64, 19.125], [9.007, 1.254, 23.54], [8.013, 1.749, 15.985], [0.844, 9.886, 17.45], [8.572, 9.121, 15.084], [1.895, 7.668, 16.952], [7.337, 4.018, 16.919], [0.398, 2.872, 19.345], [0.493, 1.975, 17.122], [4.475, 0.682, 9.184], [9.016, 4.826, 14.87], [8.546, 6.801, 16.163], [3.922, 1.007, 12.911], [4.781, 7.535, 13.115], [3.827, 9.341, 18.497], [8.205, 5.42, 12.622], [5.98, 5.595, 13.96], [4.627, 2.182, 10.726], [10.064, 7.214, 12.313], [10.008, 9.125, 13.472]]}, "structure_after_r2SCAN": {"cell_angstrom": [10.5, 10.5, 29.0], "elements": "O Si O Si O O Si Si O Si O Si O O O O Si O O O O Si Si O O O Si O O O O O Si O O O O Si O O O O Si O O Si Si Si O O O Si O O Si O O O O O O Si Si O O O O O Si Si Si Si O O O O O Hf O Hf O Hf O O O O Hf O O O Hf O O O Hf Hf O O O O O Hf O O O Hf O O O O O Hf Hf Hf Hf Hf Hf O O Hf O O O O Hf Hf O Hf O O Hf O Hf O O O O Hf Hf Hf O O O O O Ca O Ca O Ca O Sr Sr Sr O Sr O O O Ca", "tags": "1100011110000011101010000110011010101000100101000000110010011111111111001212111211112212122112111112212212221221121221222122121222221111221212111111111111111111", "positions_angstrom": [[1.142, -0.698, 14.831], [5.268, 4.099, 13.362], [5.775, 4.204, 5.66], [0.482, 7.724, 6.303], [7.397, 4.171, 7.67], [2.78, 3.798, 10.124], [6.167, 2.425, 11.16], [0.579, 6.614, 11.274], [3.858, 4.531, 12.571], [7.151, 4.893, 6.223], [1.87, 5.605, 8.538], [2.647, 4.184, 8.549], [4.549, 8.046, 6.561], [10.038, 4.964, 7.534], [6.908, 2.702, 9.726], [6.011, 6.118, 11.334], [5.806, 6.992, 10.071], [0.224, 9.252, 5.759], [7.305, 7.779, 9.927], [6.677, 8.81, 7.674], [1.881, 2.843, 12.438], [1.114, 0.074, 6.211], [10.056, 5.0, 5.903], [2.691, 8.866, 8.464], [0.391, 0.531, 7.579], [1.494, 5.386, 11.862], [2.54, 4.165, 11.724], [0.072, 7.45, 7.879], [1.223, 1.496, 5.43], [10.257, 5.842, 10.032], [0.59, 0.619, 12.337], [8.544, 4.627, 5.399], [2.906, 8.588, 10.122], [0.797, 4.043, 5.423], [0.3, 2.23, 14.588], [3.434, 2.932, 5.714], [6.805, 10.263, 9.901], [5.918, 7.465, 7.192], [4.088, 4.281, 7.813], [10.306, 6.548, 5.421], [5.644, 8.19, 15.553], [8.363, 1.619, 7.764], [0.286, 5.98, 8.559], [9.649, 2.487, 12.09], [2.669, 10.062, 6.265], [7.123, 10.279, 11.594], [9.507, 0.617, 8.387], [7.537, 9.067, 9.019], [5.611, 6.534, 8.484], [2.092, 7.518, 6.251], [8.942, 9.605, 8.492], [4.738, 3.371, 6.617], [6.284, 3.699, 12.11], [9.884, 1.166, 9.85], [7.131, 2.637, 8.154], [1.788, 3.089, 7.676], [8.789, 10.139, 11.715], [5.706, 2.26, 7.387], [6.842, 6.506, 6.255], [4.398, 7.893, 10.277], [3.026, 10.104, 10.602], [9.749, 0.954, 11.43], [1.99, 8.418, 14.303], [2.869, 8.786, 13.028], [6.227, 9.351, 12.43], [1.635, 7.694, 10.609], [7.091, 1.347, 11.92], [4.659, 2.636, 17.403], [0.875, -0.332, 16.457], [0.503, 2.172, 13.048], [1.808, 2.898, 6.039], [3.081, 8.616, 6.899], [2.968, 7.88, 15.48], [1.43, 7.924, 23.278], [8.612, -0.977, 19.655], [4.93, 7.922, 23.274], [3.04, 5.347, 17.945], [-0.39, 5.115, 19.041], [9.909, 6.334, 17.499], [3.181, 1.524, 22.84], [4.548, 0.221, 15.018], [2.96, -0.158, 19.093], [7.191, 8.417, 17.911], [0.865, 7.3, 14.242], [3.183, 2.994, 21.449], [6.682, 2.992, 21.458], [5.709, 1.711, 15.911], [1.439, 5.481, 23.222], [8.798, 6.809, 19.675], [-0.32, 2.996, 21.461], [6.679, 1.52, 22.844], [8.405, 4.046, 19.631], [9.93, 3.492, 17.533], [8.429, 5.48, 23.229], [3.134, 6.774, 19.328], [-0.37, 8.17, 18.932], [5.73, -0.02, 17.272], [2.296, 1.698, 18.921], [1.31, 4.038, 19.608], [1.434, 2.672, 23.27], [6.684, 0.267, 21.258], [6.833, 6.86, 19.334], [3.188, 5.522, 21.264], [-0.328, 0.27, 21.263], [4.974, 7.065, 19.902], [4.933, 4.111, 21.746], [-0.322, 8.242, 21.464], [6.683, 5.52, 21.267], [5.017, 2.788, 14.243], [3.178, 8.242, 21.457], [8.428, 2.671, 23.278], [7.22, 9.275, 16.026], [6.729, 3.473, 18.6], [3.181, 6.773, 22.85], [4.145, 9.271, 16.363], [-0.32, 6.775, 22.857], [8.43, 4.112, 21.754], [1.079, 6.835, 19.402], [4.931, 0.228, 23.21], [6.68, 6.772, 22.854], [3.179, 0.267, 21.258], [2.415, -0.048, 16.985], [6.682, 8.239, 21.459], [4.931, 5.478, 23.223], [9.151, 2.575, 15.942], [-0.322, 1.524, 22.848], [1.257, -0.985, 19.629], [4.931, 9.356, 21.741], [-0.318, 5.523, 21.272], [8.428, 7.923, 23.282], [1.428, 9.359, 21.746], [4.927, 2.67, 23.27], [3.262, 3.453, 18.686], [4.97, 3.819, 19.676], [4.9, -0.575, 19.697], [6.634, 5.442, 18.046], [1.428, 0.232, 23.214], [8.428, 9.359, 21.747], [6.789, -0.191, 19.103], [1.433, 4.112, 21.748], [7.434, 1.589, 18.806], [8.426, 0.229, 23.221], [7.597, 0.803, 15.483], [0.323, 8.774, 17.096], [8.364, 8.123, 15.03], [1.22, 6.543, 16.351], [7.196, 3.14, 16.636], [-0.088, 1.772, 19.134], [-0.184, 0.829, 16.818], [4.462, 0.491, 9.293], [8.865, 4.096, 14.704], [7.626, 5.778, 15.911], [3.484, 0.651, 12.867], [4.962, 7.454, 13.245], [3.4, 8.421, 18.165], [8.331, 5.093, 12.524], [5.973, 5.336, 14.071], [4.706, 1.846, 10.93], [9.84, 7.089, 12.111], [9.779, 8.766, 13.558]]}, "run_times": ["melt and quench of 2 cells with the learned potential PET-MAD, 64 runs (160 atoms): 1,929 to 5,325 s each on 4 vCPUs (AMD EPYC, Intel Xeon).", "r²SCAN relaxation, 127 runs (160 atoms): 106 to 887 s each on 16 vCPUs (AMD EPYC, Intel Xeon).", "HSE06 single point, 4 runs (160 atoms): 398 to 723 s each on 16 vCPUs (AMD EPYC, Intel Xeon)."]}